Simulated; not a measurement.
{"formula": "Tl2Mg(CO3)2", "space_group": "R-3", "property": "relaxed structure and formation energy", "method": {"name": "r²SCAN+rVV10", "program": "our DFT code", "known_error": "On layered crystals in our tests, it missed measured formation enthalpies by 0.08 eV per atom and volumes by 1.9% on average. Its competing phases and elements may have used any of our builds. Put on one zero, their energies agreed within 0.13 meV per atom in nine of ten, but about one magnetic run in fifty ended in another state."}, "notes": ["A learned potential took the relaxation's first steps, and DFT finished it. No distortion of lower symmetry was looked for, except any that an order of spins or orbitals brings, so the crystal may be unstable against one.", "The values with spin–orbit coupling rest on a further run, with no atom moved. All the others leave it out. In our tests on six compounds, our DFT code and VASP differed by 0.01 eV per atom on average in the coupling's effect on the formation energy.", "The hull is built from a list of measured and predicted phases of these elements, in the same method. Most of those were relaxed by a learned potential and then loosely by DFT, which in a few left the potential's cell as it was.", "Without spin–orbit coupling, which lowers free atoms of Tl, Pb, Bi and Po, the cohesive energy is too high.", "The formation energy is relative to hcp Tl, hcp Mg, graphite and O₂ molecules.", "Our list of phases has no other structure of this formula, so none was compared.", "The gap in r²SCAN+rVV10 is typically 20 to 30% too narrow, by our tests.", "With spin–orbit coupling a gap in r²SCAN+rVV10 is usually too narrow, so it needn't be nearer the real one than the gap without."], "structure": {"cell": {"a": 4.961, "c": 22.109}, "sites": [["Tl", "6c", 0, 0, 0.2152], ["Mg", "3a", 0, 0, 0], ["C", "6c", 0, 0, 0.3865], ["O", "18f", 0.047, 0.4488, 0.2789]], "relaxed_in": "r²SCAN+rVV10", "before_relaxation": {"source": "a calculated one, made by putting other elements into a structure from the Materials Project or the Crystallography Open Database and relaxing it with the learned potential PET-OMat", "space_group": "R-3", "cell": {"a": 5.085, "c": 22.412}, "sites": [["Tl", "6c", 0, 0, 0.2175], ["Mg", "3a", 0, 0, 0], ["C", "6c", 0, 0, 0.3861], ["O", "18f", 0.0493, 0.4558, 0.2793]]}}, "values": {"formation_energy_eV_per_atom": -1.701, "energy_above_hull_meV_per_atom": 4, "cohesive_energy_eV_per_atom": 5.25, "band_gap_eV": 2.87, "gap_is_direct": false, "least_direct_gap_eV": 3.68, "density_g_per_cm3": 5.85, "volume_Å3_per_atom": 14.28, "magnetic_order": "none", "formation_energy_with_spin_orbit_eV_per_atom": -1.673, "band_gap_with_spin_orbit_eV": 2.75, "least_direct_gap_with_spin_orbit_eV": 3.58, "dimensions_of_bonding": 2, "is_polar": false, "nearest_neighbours_Å": {"C–O": 1.29, "Mg–O": 2.06, "Tl–O": 2.54}, "neighbours": {"Tl": "3 O at 2.54 Å [TlO₃ trigonal pyramid]", "Mg": "6 O at 2.06 Å [MgO₆ octahedron]", "C": "3 O at 1.29 Å", "O": "1 C at 1.29 Å, 1 Mg at 2.06 Å and 1 Tl at 2.54 Å"}, "shortest_distances_of_other_pairs_Å": {"Tl–Tl": 3.58, "Tl–Mg": 3.88}, "lowest_mixture_of_other_formulas": [{"formula": "Tl2CO3", "space_group": "C2/m", "share_of_atoms": 0.545, "formation_energy_eV_per_atom": -1.243, "structure_is_from": "the Materials Project"}, {"formula": "MgCO3", "space_group": "R-3c", "share_of_atoms": 0.455, "formation_energy_eV_per_atom": -2.26, "structure_is_from": "the Materials Project"}], "energy_above_that_mixture_meV_per_atom": 4}, "notes_on_the_results": {"notes": ["Through its 3 O, Tl shares corners with 3 Mg and 3 C. Through its 6 O, Mg shares corners with 6 Tl and 6 C. Through its 3 O, C shares corners with 3 Tl and 3 Mg.", "The strongest bonds, judged by their lengths, form layers, and the shortest contact between those is Tl–Tl at 3.58 Å.", "No moments survive from a start with parallel spins.", "The band gap is indirect, from the zone-boundary point k = (0, 0, 1.5) to a point near k = (0.34, 0.33, 0.09). The least direct gap lies at a point near k = (0.63, −0.36, 0.37). Here k is in the reciprocal axes of the conventional cell."]}, "run_times": {"relaxation_and_ground_state": ["Our DFT code, r²SCAN+rVV10 single point, 2 runs (11 atoms): 3 s (49 k-points) and 4 s (64 k-points, spin-polarised) on 4 vCPUs (Intel Xeon 6975P-C).", "Our DFT code, r²SCAN+rVV10 relaxation, 2 runs (11 atoms): 7 s (256 k-points, 2 steps) and 10 s (64 k-points, 8 steps) on 4 vCPUs (Intel Xeon 6975P-C).", "Our DFT code, r²SCAN+rVV10 single point with band energies, 4 runs (11 atoms, 64 k-points): from 8 s (bands at 79 k-points) to 13 s (bands at 38 k-points) on 4 vCPUs (Intel Xeon), summing to 39 s.", "Our DFT code, r²SCAN+rVV10+SOC single point with band energies (11 atoms, 49 k-points, bands at 12 k-points): 17 s on 4 vCPUs (Intel Xeon).", "Our DFT code, r²SCAN+rVV10+SOC single point with band energies (11 atoms, 49 k-points, with a search for the band edges over many further k-points): 18 s on 16 vCPUs (AMD EPYC).", "Together these used 10 vCPU-minutes."]}}